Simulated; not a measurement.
{"formula": "Sc4CoSb", "space_group": "C2/c", "property": "Mössbauer parameters", "of": {"nucleus": "121Sb"}, "method": {"name": "r²SCAN", "program": "dft", "known_error": "These runs use the DFT code's usual PAW data, as the ground state did."}, "notes": ["The parameters are for atoms at rest. Velocities are for the γ ray of 37.13 keV. The coupling is eQVzz, for the ground level's tabulated quadrupole moment Q of −543 mb (Stone, IAEA, INDC(NDS)-0833, 2021).", "The hyperfine field rests on the calculated magnetic order, leaves out its orbital and dipolar parts, and isn't given as a value. At Sb in Pd₂MnSb it was 15% too large (Phys. Rev. C 13, OSTI 7362589).", "Spin–orbit coupling is left out, which can move the gradients at and beside Sb. In our tests it moved some heavy elements' by next to nothing, and Bi's in Bi₂Se₃ by over half.", "The gradients are those of the magnetic state, whose order, uneven filling of the orbitals or slight distortion can give a site a gradient or an asymmetry that the structure's symmetry forbids.", "The remaining notes are on the crystal's structure and ground state.", "r²SCAN puts the magnetic metals Cr, Fe and Co too low in energy beside many of their compounds, so one that has been made can seem unstable, most of all where that element is among its competing phases."], "caution": "The crystal's structure or ground state is in some doubt; see the notes after the results.", "structure": {"cell": {"a": 8.268, "b": 12.362, "c": 5.571, "beta": 113.39}, "sites": [["Sc", "8f", 0.1082, 0.1657, 0.0672], ["Sc", "8f", 0.2241, 0.4285, 0.3501], ["Co", "4e", 0, 0.0003, 0.25], ["Sb", "4e", 0, 0.6286, 0.25]], "relaxed_in": "r²SCAN", "starting_structure": "a calculated one from the Alexandria database"}, "values": {"sites": {"Sb": {"isomer_shift_mm_per_s": 1.58, "quadrupole_coupling_mm_per_s": -5.41, "Vzz_1e21_V_per_m2": 12.3, "asymmetry": 0.2, "Vzz_axis": "at 79° to its shortest bond (to Sc)", "contact_hyperfine_field_T": null}}}, "ground_state": {"method": "r²SCAN", "program": "dft", "energy_above_hull_meV_per_atom": 54, "magnetic_order": "ferromagnetic", "kind_of_order_is_decided_in_this_method": false}, "notes_on_the_results": {"notes": ["At Sb the calculation gives a contact hyperfine field of size 3.0 T.", "The isomer shift is against InSb, from the density at the nucleus by a straight line that is fitted to the measured shifts of 16 sites. How well it ranks similar crystals hasn't been tested.", "The remaining notes are on the crystal's structure and ground state.", "The magnetic order is undecided, since the lowest states are too close to rank with confidence. DFT often gives a metal weak moments that the real one lacks, so this one's may not be real."]}, "run_times": {"this_property": ["r²SCAN single point with electric field gradients (12 atoms, 768 k-points, spin-polarised): 8.6 min on 16 vCPUs (Intel Xeon).", "r²SCAN single point with electric field gradients on a coarser k-mesh as a check (12 atoms, 320 k-points, spin-polarised): 3.8 min on 16 vCPUs (Intel Xeon).", "Together these used 3.3 vCPU-hours."]}}